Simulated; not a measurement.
{"formula": "Sr3WO6", "space_group": "P2_1/c", "property": "point defect", "of": {"defect": "F on O's site", "site": ["O", "4e", 0.2697, 0.7371, 0.4355]}, "method": {"name": "HSE06 supercell at one k-point, with the atoms held where r²SCAN left them after a search in PBEsol, and corrected for its size", "program": "VASP 6.6.1, with our DFT code for the band gap and the permittivities, and pydefect 0.10.1 for the correction"}, "notes": ["Only the nearest neighbours are listed, so longer bonds may be left out.", "In such a compound of W, HSE06's gap may be too wide as well as too narrow, and the levels' depths err with it.", "The remaining notes are on the crystal's structure and ground state.", "In a wide-gap oxide of Ti, V, Nb, Ta, Mo or W, the gap in r²SCAN is typically 0 to 15% below the measured edge of absorption, by our tests."], "caution": "Some of these results are doubtful; see the notes after them.", "structure": {"cell": {"a": 5.821, "b": 6.07, "c": 10.18, "beta": 124.89}, "sites": [["Sr", "2a", 0, 0, 0], ["Sr", "4e", 0.2314, 0.0519, 0.7454], ["W", "2d", 0.5, 0, 0.5], ["O", "4e", 0.1858, 0.1731, 0.4552], ["O", "4e", 0.2697, 0.7371, 0.4355], ["O", "4e", 0.385, 0.0467, 0.2828]], "relaxed_in": "r²SCAN", "starting_structure": "a calculated one from the Materials Project"}, "values": {"host_band_gap_eV": 4.53, "stable_charges": [1, 0], "further_charges_may_be_stable": true, "transition_levels": [{"charges": "+1/0", "above_valence_band_eV": null, "below_conduction_band_eV": null}]}, "ground_state": {"method": "r²SCAN", "program": "our DFT code", "energy_above_hull_meV_per_atom": 6, "magnetic_order": "none"}, "notes_on_the_results": {"notes": ["Charges from +1 to −1 were calculated, in a supercell of 80 atoms whose images lie 11.6 Å apart. There, at one mean-value k-point, away from Γ, VASP relaxed eleven defect structures with PBEsol, and then, with r²SCAN, the best at each charge that the defect held. A relaxation stops, often at its first step in the second functional, once it is predicted to gain under 4 meV more in the first or 8 meV in the second, and that gain is counted. One that runs out of steps may have up to 50 meV left. The size correction (after Kumagai and Oba) uses a static permittivity of 18 to 25 by axis. Of three sites it is on the one that is lowest at a charge of +1, by 0.02 and 0.12 eV in PBEsol. Its other charges were started only there, and on another site its levels may differ.", "VASP then ran HSE06 on two of the defect's structures and on the perfect cell, with the atoms held. Those are the states that were stable in r²SCAN or might become so, and the hybrid hasn't tested any other charge. The valence-band top is the perfect cell's highest level, moved by r²SCAN's step from its k-point to the true top, and the gap of 4.5 eV is HSE06's by our DFT code. These values leave out spin–orbit coupling, which narrows the ground state's gap by 0.05 eV.", "As the Fermi level rises through the gap, the defect's charge goes from +1 to 0. (+1/0) isn't settled: at a charge of 0, the study in r²SCAN, with self-interaction taken out, traps its electron, and the hybrid binds it less than that study does, and by under 0.6 eV if at all, on a structure from that study. It isn't known whether the defect can turn negative.", "Counting from the valence-band top, the study from r²SCAN's energies, in the same gap, has (+1/0) at 3.74 eV. That study's energy at a charge of 0 isn't plain r²SCAN's, whose self-interaction tends to spread a carrier. The trapped electron's energy is taken from its orbital, as calculated in the same structure without that carrier.", "At a charge of +1, it has 1 W at 2.30 Å, 3 Sr at 2.45 to 2.80 Å and 4 O at 2.74 to 2.78 Å, where O had 1 W at 1.94 Å, 3 Sr at 2.48 to 2.72 Å and 4 O at 2.72 to 2.76 Å.", "With self-interaction taken out, the study in r²SCAN traps an electron 0.79 eV from the conduction-band bottom, at a charge of 0. Methods can differ by half an eV or more on such a carrier, even on one structure.", "At a charge of −1 the extra electrons spread widely from each of the search's usual starting structures that settled in PBEsol, whose conduction band lies too low. So three distorted starting structures were relaxed again at a k-point where that band lies 0.09 eV higher. None gave a settled structure with those electrons localised in the gap. A DX centre isn't ruled out.", "These further numbers aren't settled. A state at a charge of 0 isn't counted, since a carrier is bound less than in r²SCAN with its self-interaction taken out. If it is counted, then by HSE06's own states, at +1 and 0, (+1/0) lies 0.40 eV below the conduction-band bottom.", "No starting structure put a second electron into the first one's distortion, so a state with two may lie lower than any here, which would deepen its level or add one.", "The remaining notes are on the crystal's structure and ground state.", "The crystal lies 6 meV per atom above another structure of this formula, one from the Materials Project in space group P1."], "on_the_method": {"known_error": "Twenty donors' levels were 0.13 eV from measured ones on average, but the eight deeper than 0.1 eV were 0.3 off and the worst 1.2."}}, "run_times": {"this_property": ["Our DFT code, r²SCAN single point (20 atoms, 36 k-points): 14 s on 4 vCPUs (AMD EPYC).", "Our DFT code, HSE06 single point with band energies (20 atoms, 24 k-points, bands at 5 k-points): 94 s on 16 vCPUs (AMD EPYC).", "Our DFT code, r²SCAN single point with band energies (20 atoms, 64 k-points, bands at 4 k-points): 21 s on 4 vCPUs (AMD EPYC).", "Our DFT code, r²SCAN DFPT Γ-point phonons, permittivity and Born charges with their ground state (20 atoms, 36 k-points, further k-points of its own for the field's response): 51 s on 16 vCPUs (AMD EPYC).", "pydefect, finite-size charge corrections, 14 runs: 2 to 3 s each on 4 vCPUs, summing to 31 s.", "Its runs, timed or not, include those on the perfect crystal, and the semilocal search for the defect's structures."]}}